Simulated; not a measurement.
{"formula": "InGaF4", "space_group": "C2/c", "property": "pair of antisites", "of": {"defect": "Ga and In on each other's sites", "charge": 0}, "method": {"name": "r²SCAN supercell, relaxed in a fixed cell", "program": "dft", "known_error": "It wasn't checked against measurement; in our tests larger cells changed it by up to 0.52 eV, and may change it by more where the two atoms aren't neighbours or leave their sites."}, "notes": ["Two nearby atoms of unlike elements, from among Ga and In, were exchanged in a supercell of 72 atoms that repeats every 10.4 Å, and all atoms were relaxed in the fixed cell.", "Only the neutral defect was calculated, though in a crystal with a gap a charged one may cost less.", "The remaining notes are on the crystal's structure and ground state.", "The gap of a halide in r²SCAN is typically 25 to 35% too narrow, by our tests."], "values": {"energy_to_exchange_two_nearby_atoms_eV": 0.94}, "structure": {"cell": {"a": 13.333, "b": 5.036, "c": 5.349, "beta": 108.03}, "sites": [["In", "4e", 0, 0.2327, 0.25], ["Ga", "4c", 0.25, 0.25, 0], ["F", "8f", 0.1131, 0.3744, 0.9171], ["F", "8f", 0.2107, 0.0458, 0.6795]], "relaxed_in": "r²SCAN", "starting_structure": "a calculated one from the Open Quantum Materials Database"}, "ground_state": {"method": "r²SCAN", "program": "dft", "energy_above_hull_meV_per_atom": 0, "magnetic_order": "none"}, "notes_on_the_results": {"notes": ["The cheapest pair is Ga–In (4.11 Å), whose exchange takes 0.94 eV.", "The mean distance to the atoms that were nearest to each site goes from 1.90 to 2.08 Å with In on Ga's site (6 F) and from 2.62 to 2.44 Å with Ga on In's site (4 F, which end at 2.14 to 2.80 Å). Those atoms are each site's nearest before the swap, and needn't be so afterwards.", "The crystal's gap in r²SCAN is 2.32 eV, and the swap leaves no level deep in it, and no free electrons or holes.", "One In lies 6.4 Å away, about as far as the supercell reaches, yet its bond to one F, which is 4.6 Å from the defect, goes from 2.74 to 2.63 Å. So the distortion may be that of the defect and its copies together, and a lone one's may differ. A learned potential (PET-OMat) gave DFT its first guesses, and found no other low minimum by pushing the atoms around this pair, leaving aside any in which it goes back. Also relaxed: Ga–In (4.01 Å), 0.02 eV higher; Ga–In (3.96 Å), 0.03 eV higher; Ga–In (4.35 Å), 0.06 eV higher."]}, "run_times": {"this_property": ["The learned potential PET-OMat, relaxations of a supercell with an antisite pair (72 atoms, 4 defect positions): 75 s on 16 vCPUs (Intel Xeon).", "r²SCAN relaxation in a fixed cell, 5 runs (72 atoms, 9 k-points): from 30 s (5 steps) to 41 s (7 steps) on 16 vCPUs, summing to 2.9 min.", "r²SCAN single point, 13 runs (72 atoms): from 25 s (18 k-points) to 73 s (9 k-points, spin-polarised) on 16 vCPUs, summing to 8.0 min.", "r²SCAN single point, 2 runs (12 atoms): 8 s (54 k-points) and 23 s (108 k-points) on 4 vCPUs.", "Together these used 3.3 vCPU-hours.", "Its runs, timed or not, include those on the perfect crystal."]}}